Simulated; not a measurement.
{"formula": "PdIn", "space_group": "Pm-3m", "property": "relaxed structure and formation energy", "method": {"name": "r²SCAN", "program": "dft", "known_error": "On alloys and other crystals with few anions or none in our tests, it missed measured formation enthalpies by 0.05 eV per atom and volumes by 1.5% on average."}, "notes": ["A learned potential took the relaxation's first steps, and DFT finished it. No distortion of lower symmetry was looked for, except any that an order of spins or orbitals brings, so the crystal may be unstable against one.", "The hull is built from a list of measured and predicted phases of these elements, in the same method. Most of those were relaxed by a learned potential and then loosely by DFT, which in a few left the potential's cell as it was.", "In our tests the cohesive energies of 22 transition metals missed by 0.4 eV per atom on average, and a compound carries its elements' errors in proportion.", "The states at the Fermi level are averaged over about 0.1 eV.", "The formation energy is relative to fcc Pd (ferromagnetic in r²SCAN, unlike the real metal; the moments lower it by about 10 meV per atom) and tetragonal In.", "A real form can lie above another if it is made at high pressure or temperature. DFT can also misrank two forms, as r²SCAN puts rutile above anatase, and hcp Co above bcc."], "values": {"formation_energy_eV_per_atom": -0.566, "energy_above_hull_meV_per_atom": 6, "cohesive_energy_eV_per_atom": 3.82, "band_gap_eV": 0.0, "states_at_fermi_level_per_eV_per_atom": 0.31, "unenhanced_sommerfeld_coefficient_mJ_per_K2_per_mol_of_atoms": 0.73, "density_g_per_cm3": 10.53, "volume_Å3_per_atom": 17.44, "magnetic_order": "none", "dimensions_of_bonding": 3, "is_polar": false, "nearest_neighbours_Å": {"Pd–In": 2.83}, "neighbours": {"Pd": "8 In at 2.83 Å and 6 Pd at 3.27 Å", "In": "8 Pd at 2.83 Å and 6 In at 3.27 Å"}, "lowest_mixture_of_other_formulas": [{"formula": "Pd13In9", "space_group": "P-3m1", "share_of_atoms": 0.524, "formation_energy_eV_per_atom": -0.588, "structure_is_by_analogy": true}, {"formula": "Pd2In3", "space_group": "P-3m1", "share_of_atoms": 0.476, "formation_energy_eV_per_atom": -0.556, "structure_is_from": "the Materials Project"}], "energy_above_that_mixture_meV_per_atom": 6}, "measured": ["The measured melting point is 1558 K (quoted by Wang et al., Nanoscale Advances, 2023).", "Measured: band gap 0 eV (B2, a metal, no gap).", "Measured: formation enthalpy -122.8 kJ/mol (powder, 320 K, liquid-tin solution calorimetry).", "Measured: formation enthalpy -122.8 kJ/mol, or -0.6364 eV/atom (powder, 320 K, liquid-tin solution calorimetry)."], "structure": {"cell": {"a": 3.267}, "sites": [["Pd", "1a", 0, 0, 0], ["In", "1b", 0.5, 0.5, 0.5]], "relaxed_in": "r²SCAN", "before_relaxation": {"source": "a calculated one from the Materials Project", "space_group": "Pm-3m", "cell": {"a": 3.272}, "sites": [["Pd", "1a", 0, 0, 0], ["In", "1b", 0.5, 0.5, 0.5]]}}, "notes_on_the_results": {"notes": ["Another structure of this formula, one built by analogy with a form of PdAl, in space group P2_13, lies 6 meV per atom below the crystal. That structure has a formation energy of −0.573 eV per atom and 17.9 Å³ per atom, and is listed with 8 atoms in its primitive cell. On its own mesh of k-points, that structure's gap is zero in r²SCAN.", "The relaxed crystal is itself among the listed phases, one from the Materials Project, and the Materials Project or the COD lists a sample in its space group.", "No lower state came from starting with parallel spins."]}, "run_times": {"relaxation_and_ground_state": ["r²SCAN single point, 4 runs (2 atoms): from 2 s (1,458 k-points, light settings) to 6 s (1,458 k-points, spin-polarised, light settings) on 4 vCPUs (Intel Xeon), summing to 15 s.", "r²SCAN relaxation, 2 runs (2 atoms): 15 s (6,912 k-points, 4 steps) and 20 s (2,916 k-points, 6 steps) on 4 vCPUs (Intel Xeon).", "r²SCAN single point with band energies (2 atoms, 1,372 k-points, bands at 204 k-points): 4 s on 4 vCPUs (Intel Xeon).", "Together these used 3.6 vCPU-minutes."]}}